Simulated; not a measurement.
{"formula": "BiInS3", "space_group": "P2_1/m", "property": "point defect", "of": {"defect": "Sn on Bi's site"}, "method": {"name": "r²SCAN+rVV10 supercell at one k-point, searched from several starting structures in PBEsol, corrected for its size, and set against HSE06's band edges", "program": "VASP 6.6.1, with our DFT code for the band edges and the permittivity, and pydefect 0.10.1 for the correction", "known_error": "Twenty donors' levels were 0.15 eV from measured ones on average, but the seven deeper than 0.1 eV were 0.4 off and the worst 1.4; formation energies were 0.5 eV off for Schottky and Frenkel pairs, nearly all in halides, and a like calculation of neutral oxygen vacancies was 0.8 eV off."}, "notes": ["Charges from +1 to −1 were calculated, in a supercell of 50 atoms whose images lie 10.2 Å apart. There, at one mean-value k-point, away from Γ, VASP relaxed nine defect structures with PBEsol, and then, with r²SCAN+rVV10, the best at each charge that the defect held. A relaxation stops, often at its first step in the second functional, once it is predicted to gain under 4 meV more in the first or 8 meV in the second, and that gain is counted. One that runs out of steps may have up to 50 meV left. The size correction (after Kumagai and Oba) uses a static permittivity of 14 to 48 by axis.", "Only the nearest neighbours are listed, so longer bonds may be left out.", "The remaining notes are on the crystal's structure and ground state.", "Without spin–orbit coupling, the gap in r²SCAN+rVV10 of a compound of Pb, Bi or Po can be far wider than the real one, as it is in PbTe and Bi₂Te₃.", "With spin–orbit coupling a gap in r²SCAN+rVV10 is usually too narrow, so it needn't be nearer the real one than the gap without."], "caution": "Some of these results are doubtful; see the notes after them.", "structure": {"cell": {"a": 6.535, "b": 3.887, "c": 9.791, "beta": 92.66}, "sites": [["Bi", "2e", 0.1092, 0.25, 0.3512], ["In", "2e", 0.7436, 0.25, 0.9946], ["S", "2e", 0.0713, 0.25, 0.851], ["S", "2e", 0.4269, 0.25, 0.1474], ["S", "2e", 0.748, 0.25, 0.4799]], "relaxed_in": "r²SCAN+rVV10", "starting_structure": "a calculated one from the Materials Project"}, "values": {"host_band_gap_eV": 1.97, "stable_charges": [1, -1], "further_charges_may_be_stable": true, "transition_levels": [{"charges": "+1/-1", "above_valence_band_eV": 1.14, "below_conduction_band_eV": 0.82}], "formation_energy_with_fermi_level_at_valence_band_top_eV": {"+1": -0.76, "0": 0.48, "-1": 1.52}, "formation_energy_with_fermi_level_in_mid_gap_eV": 0.22, "growth_for_these_energies": {"favours_the_defect": "most", "chemical_potentials_from_elements_at_0_K_eV": {"Sn": -0.52, "Bi": -0.35}, "in_equilibrium_with": ["the phases into which the crystal would decompose, in its place", "solid Bi₂S₃ from the Materials Project", "solid Sn₂S₃ from the Materials Project"]}, "capture_of_a_carrier": {"charge_before": -1, "captures": "hole", "zero_phonon_line_eV": 1.05, "relaxation_energy_eV": 0.34, "mean_phonon_energy_meV": 27, "huang_rhys_factor": 12.6, "classical_barrier_to_nonradiative_capture_eV": 0.37, "emission_peak_if_radiative_eV": 0.71, "emission_width_at_300_K_eV": 0.33}}, "ground_state": {"method": "r²SCAN+rVV10", "program": "our DFT code", "energy_above_hull_meV_per_atom": 29, "magnetic_order": "none"}, "notes_on_the_results": {"notes": ["Aligned by the mean electrostatic potential, HSE06's valence-band top lies 0.27 eV below r²SCAN+rVV10's, and its conduction-band bottom 0.12 eV above r²SCAN+rVV10's, whose gap is 1.58 eV with the supercell's settings. These values leave out spin–orbit coupling, which narrows the ground state's gap by 0.50 eV. Unless it is said below, a deep level stays put while those edges move, so its depth changes by that edge's shift.", "The level (+1/−1) takes more than one electron at once, but there the charge 0 lies 0.10 eV higher, so near that a negative U isn't shown.", "At a charge of −1, it has 6 S at 2.68 to 3.01 Å, where Bi had 6 S at 2.69 to 2.98 Å. At a charge of +1, it has 6 S at 2.55 to 2.66 Å, where Bi had 6 S at 2.69 to 2.98 Å.", "These energies put the crystal 23 meV per atom above its competing phases of other formulas, which is within the functional's error, so it is taken as level with them, which narrows the chemical potentials' range or fixes them.", "At a charge of −1 the defect can capture a hole from the valence-band top, which frees 1.05 eV. The atoms then move, by 2.4 amu^½ Å in mass-weighted distance, and give 0.34 eV to phonons, so the emission peaks at 0.71 eV. Of that relaxation, 0.12 eV is the correction for the cell's size, mostly for the ions' polarisation beyond it. The motion and its forces are only those within the cell. By the forces that set off that motion, the phonons' mean energy is 27 meV, and so the Huang–Rhys factor is 13. That makes the band 0.23 eV wide at half its height in the cold, and 0.33 eV at 300 K. The two states' parabolas cross 0.37 eV up, which is the classical barrier to capture without light. Any error in HSE06's gap passes into these energies. This capture is at the level (0/−1), 1.05 eV above the valence-band top and 0.92 eV below the conduction-band bottom. That isn't among the levels above, since the state at a charge of 0 misses being stable by 0.10 eV where it comes nearest. In that state, with one unpaired electron and 31% of the atoms' spin on one Sn, it has 6 S at 2.60 to 2.89 Å, where Bi had 6 S at 2.69 to 2.98 Å. Stiff modes rule the phonons' mean energy, so the Huang–Rhys factor is a lower bound. In our tests in GaN, this method's emission peaks were 0.15 to 0.9 eV too low.", "With the Fermi level less than 0.76 eV above the valence-band top, or less than 0.45 eV below the conduction-band bottom, its energy is below zero, so it would form until it had pushed the Fermi level back.", "The remaining notes are on the crystal's structure and ground state.", "The crystal lies 29 meV per atom above another structure of this formula, one built by analogy with a form of InSbS₃, in space group Pnma."]}, "run_times": {"this_property": ["Our DFT code, r²SCAN single point, 2 runs (10 atoms): 7 s (36 k-points) and 39 s (150 k-points) on 4 vCPUs.", "Our DFT code, r²SCAN single point with band energies (10 atoms, 36 k-points, bands at 102 k-points): 7 s on 16 vCPUs (Intel Xeon).", "Our DFT code, r²SCAN single point with band energies, 4 runs (10 atoms): from 8 s (72 k-points, bands at 4 k-points) to 15 s (36 k-points, bands at 46 k-points) on 4 vCPUs (Intel Xeon), summing to 48 s.", "Our DFT code, HSE06 single point with band energies (10 atoms, 36 k-points, bands at 5 k-points): 73 s on 16 vCPUs (AMD EPYC).", "Our DFT code, r²SCAN DFPT Γ-point phonons, permittivity and Born charges with their ground state (10 atoms, 60 k-points, further k-points of its own for the field's response): 84 s on 4 vCPUs (AMD EPYC 9R45).", "pydefect, finite-size charge corrections, 9 runs: 2 to 3 s each on 4 vCPUs (AMD EPYC), summing to 20 s.", "Its runs, timed or not, include those on the perfect crystal, and any on an element, but not those behind its hull of competing phases."]}}